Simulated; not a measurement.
{"material": "amorphous SiO₂/largely crystalline HfO₂ with an oxide layer of 75% Li and 25% Ba", "family": "dipole layers between amorphous silica and largely crystalline hafnia", "design": {"dopant": "Li", "codopant": "Ba", "share": 25}, "added_cations_1e14_per_cm2": {"Ba": 1.81, "Li": 5.44}, "method": "Learned potentials made this structure. NEP89 quenched the two films, and PET-MAD relaxed them, and then, with every mass set to 25 u, melted the middle of the stack at 5000 K, held it at 3200 K for 4.5 ps, cooled it to 1400 K in 9 ps and then to 100 K, and relaxed it. r²SCAN at 500 eV (PAW, Γ point, dipole correction) then relaxed it for up to 12 steps, towards 0.12 eV/Å. Atoms tagged 0 stayed where the potentials put them, and those tagged 2 moved as one body. The undoped stacks' and crystalline oxides' values were calculated beforehand in the DFT code, with the same PAW files. A threshold shift is the vacuum step of a blank, which is the same stack with a layer of HfO₂, less this stack's.", "check_against_measurements": "This method missed its check: for six elements, differences between mean shifts were 0.32 V off, where 0.25 was allowed and predicting no change gives 0.44. That supports a large change's direction, and not its size. The other quantities are unchecked. No measured shift was compared for Ba. No measured shift was compared for Li.", "limits": "There is no silicon channel, gate metal or fixed charge, and the layer was put at the interface by hand. The potentials have no explicit long-range electrostatics. PET-MAD's energies favour large dipoles more than r²SCAN's do, so it probably exaggerates differences between layers. The slab's free faces can set its gap. The melt's height is fixed by an assumed volume for each oxide, which the added thickness mostly repeats.", "note": "This is one small glass. Its step scatters from glass to glass by 0.6 to 1.2 V, depending on the layer, so only the mean of many is a prediction. A state's shares are as the DFT code divides it among the atoms, and another division would give other shares.", "zero_of_the_shifts": "The blank only adds HfO₂ to HfO₂, which should shift nothing, yet its vacuum step lies 0.26 ± 0.05 V from that of the stack with no layer, for an unknown cause. So the zero of these shifts is unsure by about that much, and those from the blank were mostly more negative than the measured ones.", "threshold_shift_of_all_cells_V": {"mean": -1.077, "standard_error": 0.077, "cells": 126, "mean_from_the_stack_with_no_layer": -0.805}, "r2SCAN": {"vacuum_step_hafnia_less_silica_eV": -1.56, "slab_gap_eV": 3.909, "highest_filled_state_shares": {"Si": 0.04, "O": 0.93, "Hf": 0.0, "Li": 0.03, "Ba": 0.0}, "lowest_empty_state_shares": {"Si": 0.0, "O": 0.41, "Hf": 0.59, "Li": 0.0, "Ba": 0.0}, "threshold_shift_V": 0.086, "largest_force_left_eV_per_angstrom": 0.068, "dopants": {"Ba": {"effective_coordination_number": 5.31, "oxygen_bond_angstrom": 2.744, "share_of_its_oxygens_on_Si": 0.55, "share_of_its_oxygens_on_Hf": 0.73}, "Li": {"effective_coordination_number": 3.07, "oxygen_bond_angstrom": 1.963, "share_of_its_oxygens_on_Si": 0.86, "share_of_its_oxygens_on_Hf": 0.36}}, "Si_O_Si_bridges": 41, "oxygens_on_one_Si": 14, "O_O_bonds": 0}, "structure_from_the_learned_potentials": {"cell_angstrom": [10.5, 10.5, 28.0], "elements": "Si Si O O O O O Si O O Si O O O Si O O O Si O O Si Si O O O O Si O O O O Si O Si O Si O Si O O O O O Si O Si Si Si O O Si Si O O O O O O Si O O O O O Si O Si Si O Si O O O O Hf O Hf Hf Hf O O O O O O Hf Hf Hf O O O Hf Hf Hf O O O O O Hf O O O O Hf Hf O O Hf O Hf O O O Hf Hf O O O Hf Hf O O Hf O Hf Hf O Hf O Hf O O O O O O O O O O O O O Li O O O Li Ba Li Li Li Li O Ba", "tags": "0001110101000000110010010001101100011110110111111000000001011011000101102221221221121121121221121121222211112222121212121211112221221111111122221111111111111", "positions_angstrom": [[7.484, 8.54, 6.33], [7.099, 0.85, 6.319], [1.597, 6.34, 5.988], [5.33, 0.125, 12.245], [0.672, 4.21, 17.329], [9.34, 6.935, 13.386], [4.735, 9.194, 8.997], [1.769, 7.733, 11.313], [6.748, 2.186, 5.452], [8.283, 8.836, 11.793], [2.865, 2.581, 6.455], [6.34, 3.605, 7.563], [8.898, 7.745, 6.377], [1.711, 3.65, 6.018], [1.023, 4.974, 6.629], [5.766, 0.5, 7.218], [5.329, 5.119, 12.127], [3.428, 9.46, 14.915], [5.43, 6.338, 6.094], [4.28, 2.982, 5.815], [10.136, 4.568, 10.039], [6.027, 9.98, 8.469], [9.657, 0.68, 8.149], [9.655, 2.445, 11.482], [5.428, 6.012, 7.709], [2.886, 7.628, 7.945], [1.308, 4.886, 8.231], [5.422, 4.061, 10.925], [1.522, 6.367, 10.447], [9.919, 5.189, 6.438], [6.425, 0.362, 9.818], [4.744, 2.81, 14.284], [6.574, 5.019, 8.346], [10.076, 2.051, 8.943], [5.82, 3.424, 6.022], [1.626, 2.754, 10.366], [5.344, 1.013, 10.934], [8.358, 0.737, 13.19], [5.586, 6.029, 13.437], [6.456, 7.503, 5.664], [5.913, 2.544, 11.339], [2.758, 7.843, 17.354], [7.07, 8.876, 7.878], [5.615, 7.622, 13.36], [4.527, 4.035, 15.273], [6.492, 4.744, 9.911], [8.442, 6.304, 14.568], [9.122, 2.161, 12.999], [9.54, 8.422, 12.662], [3.097, 2.569, 8.055], [2.08, 8.963, 5.859], [1.762, 10.338, 6.689], [2.645, 7.499, 6.34], [8.332, 1.097, 7.339], [2.472, 10.2, 8.133], [7.482, 9.965, 5.518], [10.321, 6.966, 8.388], [2.527, 8.773, 10.326], [4.007, 6.961, 5.651], [0.552, 5.738, 9.352], [3.884, 1.304, 10.244], [2.395, 1.121, 5.934], [9.359, 10.124, 9.286], [3.991, 3.898, 10.176], [0.201, 0.15, 7.018], [9.241, 6.435, 7.267], [7.943, 5.784, 7.958], [0.001, 2.955, 10.194], [3.154, 8.936, 8.867], [0.227, 8.253, 11.529], [3.098, 2.625, 9.674], [5.884, 4.93, 5.366], [5.666, 4.211, 20.618], [5.668, 7.712, 20.611], [8.193, 0.718, 20.812], [4.636, 0.996, 18.758], [8.19, 7.716, 20.809], [4.409, 0.711, 22.195], [0.883, 0.845, 18.219], [9.659, 4.214, 22.207], [2.939, 7.708, 20.802], [4.492, 5.526, 14.557], [9.543, 6.478, 18.54], [0.419, 0.724, 20.613], [8.353, 9.828, 16.453], [6.675, 6.143, 18.935], [4.411, 4.21, 22.2], [2.623, 4.172, 18.066], [0.988, 7.657, 18.454], [5.699, 2.464, 22.575], [3.005, 0.645, 17.46], [0.415, 4.212, 20.624], [9.659, 7.715, 22.196], [7.754, 0.771, 17.817], [9.797, 4.521, 18.583], [3.26, 2.457, 22.629], [10.331, 8.224, 16.979], [1.74, 5.842, 19.037], [0.451, 9.466, 22.558], [3.134, 3.935, 16.106], [1.828, 9.462, 21.09], [0.417, 7.71, 20.613], [2.943, 0.715, 20.804], [3.26, 9.46, 22.616], [4.271, 5.494, 18.285], [9.479, 0.325, 15.042], [3.949, 9.448, 16.78], [6.703, 2.271, 18.965], [8.51, 5.97, 22.628], [9.663, 0.716, 22.198], [5.67, 0.722, 20.615], [1.823, 2.462, 21.103], [7.051, 5.56, 14.074], [5.699, 9.463, 22.562], [7.894, 7.346, 15.674], [7.075, 5.964, 21.1], [7.826, 3.697, 15.534], [8.191, 4.215, 20.821], [5.672, 0.447, 17.208], [3.261, 5.964, 22.626], [4.91, 7.385, 18.67], [7.078, 9.466, 21.099], [8.071, 4.128, 17.646], [0.56, 0.572, 16.252], [5.991, 4.222, 18.395], [1.762, 2.502, 19.01], [4.408, 7.709, 22.19], [1.823, 5.959, 21.103], [8.512, 9.465, 22.627], [8.393, 8.034, 17.501], [0.45, 5.966, 22.574], [7.075, 2.466, 21.105], [9.51, 1.517, 18.395], [8.145, 1.802, 15.985], [4.287, 2.981, 18.495], [10.16, 9.275, 13.908], [4.355, 9.377, 18.956], [9.24, 5.114, 15.292], [7.611, 9.419, 18.864], [8.029, 3.218, 13.563], [8.511, 2.464, 22.634], [5.699, 5.963, 22.567], [0.451, 2.461, 22.577], [2.94, 4.211, 20.818], [5.55, 8.062, 16.952], [4.033, 8.785, 13.18], [2.566, 7.586, 12.661], [5.881, 4.083, 16.281], [1.359, 9.534, 19.025], [6.191, 1.87, 13.316], [1.601, 7.287, 14.915], [8.34, 0.02, 10.836], [6.156, 7.923, 15.219], [6.531, 9.082, 12.412], [9.512, 8.501, 9.929], [10.389, 1.97, 14.013], [2.467, 1.446, 14.575]]}, "structure_after_r2SCAN": {"cell_angstrom": [10.5, 10.5, 28.0], "elements": "Si Si O O O O O Si O O Si O O O Si O O O Si O O Si Si O O O O Si O O O O Si O Si O Si O Si O O O O O Si O Si Si Si O O Si Si O O O O O O Si O O O O O Si O Si Si O Si O O O O Hf O Hf Hf Hf O O O O O O Hf Hf Hf O O O Hf Hf Hf O O O O O Hf O O O O Hf Hf O O Hf O Hf O O O Hf Hf O O O Hf Hf O O Hf O Hf Hf O Hf O Hf O O O O O O O O O O O O O Li O O O Li Ba Li Li Li Li O Ba", "tags": "0001110101000000110010010001101100011110110111111000000001011011000101102221221221121121121221121121222211112222121212121211112221221111111122221111111111111", "positions_angstrom": [[7.484, 8.54, 6.33], [7.099, 0.85, 6.319], [1.597, 6.34, 5.988], [5.339, 0.124, 12.218], [0.738, 4.244, 17.213], [9.359, 6.897, 13.28], [4.735, 9.194, 8.997], [1.777, 7.717, 11.286], [6.748, 2.186, 5.452], [8.286, 8.814, 11.732], [2.865, 2.581, 6.455], [6.34, 3.605, 7.563], [8.898, 7.745, 6.377], [1.711, 3.65, 6.018], [1.023, 4.974, 6.629], [5.766, 0.5, 7.218], [5.306, 5.134, 12.093], [3.422, 9.477, 14.825], [5.43, 6.338, 6.094], [4.28, 2.982, 5.815], [10.127, 4.579, 10.025], [6.027, 9.98, 8.469], [9.657, 0.68, 8.149], [9.679, 2.456, 11.451], [5.428, 6.012, 7.709], [2.886, 7.628, 7.945], [1.308, 4.886, 8.231], [5.429, 4.066, 10.908], [1.548, 6.349, 10.425], [9.919, 5.189, 6.438], [6.427, 0.367, 9.806], [4.784, 2.809, 14.181], [6.574, 5.019, 8.346], [10.076, 2.051, 8.943], [5.82, 3.424, 6.022], [1.636, 2.785, 10.348], [5.346, 1.022, 10.914], [8.385, 0.727, 13.112], [5.598, 6.04, 13.396], [6.456, 7.503, 5.664], [5.919, 2.548, 11.31], [2.831, 7.847, 17.272], [7.07, 8.876, 7.878], [5.629, 7.632, 13.303], [4.575, 4.016, 15.187], [6.512, 4.752, 9.91], [8.474, 6.274, 14.474], [9.136, 2.16, 12.949], [9.549, 8.395, 12.592], [3.097, 2.569, 8.055], [2.08, 8.963, 5.859], [1.762, 10.338, 6.689], [2.645, 7.499, 6.34], [8.332, 1.097, 7.339], [2.472, 10.2, 8.133], [7.482, 9.965, 5.518], [10.321, 6.966, 8.388], [2.545, 8.771, 10.328], [4.007, 6.961, 5.651], [0.553, 5.741, 9.345], [3.883, 1.312, 10.235], [2.395, 1.121, 5.934], [9.36, 10.123, 9.284], [4.004, 3.908, 10.149], [0.201, 0.15, 7.018], [9.241, 6.435, 7.267], [7.943, 5.784, 7.958], [0.012, 2.972, 10.17], [3.154, 8.936, 8.867], [0.235, 8.243, 11.46], [3.106, 2.637, 9.664], [5.884, 4.93, 5.366], [5.736, 4.232, 20.498], [5.738, 7.733, 20.492], [8.264, 0.739, 20.692], [4.684, 1.009, 18.648], [8.261, 7.737, 20.689], [4.48, 0.732, 22.075], [0.94, 0.861, 18.113], [9.729, 4.235, 22.087], [3.01, 7.729, 20.682], [4.514, 5.525, 14.516], [9.599, 6.466, 18.459], [0.489, 0.745, 20.494], [8.391, 9.808, 16.374], [6.742, 6.18, 18.802], [4.481, 4.23, 22.081], [2.696, 4.19, 17.968], [1.044, 7.67, 18.349], [5.77, 2.484, 22.455], [3.054, 0.671, 17.347], [0.485, 4.233, 20.504], [9.73, 7.736, 22.076], [7.815, 0.773, 17.732], [9.866, 4.512, 18.479], [3.33, 2.478, 22.51], [10.374, 8.196, 16.877], [1.813, 5.864, 18.926], [0.521, 9.487, 22.438], [3.19, 3.891, 16.024], [1.898, 9.483, 20.971], [0.487, 7.731, 20.494], [3.014, 0.736, 20.685], [3.331, 9.48, 22.496], [4.336, 5.508, 18.15], [9.501, 0.307, 14.961], [3.992, 9.466, 16.666], [6.774, 2.293, 18.852], [8.58, 5.991, 22.509], [9.733, 0.737, 22.079], [5.74, 0.743, 20.496], [1.894, 2.483, 20.984], [7.068, 5.556, 14.001], [5.769, 9.484, 22.443], [7.957, 7.334, 15.577], [7.146, 5.985, 20.981], [7.865, 3.679, 15.459], [8.261, 4.236, 20.701], [5.728, 0.464, 17.112], [3.331, 5.986, 22.507], [4.953, 7.412, 18.544], [7.148, 9.487, 20.979], [8.13, 4.146, 17.54], [0.585, 0.556, 16.163], [6.056, 4.243, 18.289], [1.811, 2.524, 18.896], [4.478, 7.73, 22.071], [1.893, 5.98, 20.983], [8.582, 9.486, 22.507], [8.432, 8.004, 17.416], [0.52, 5.987, 22.455], [7.146, 2.487, 20.986], [9.569, 1.564, 18.287], [8.177, 1.781, 15.904], [4.346, 2.999, 18.416], [10.161, 9.238, 13.844], [4.395, 9.395, 18.846], [9.286, 5.089, 15.182], [7.676, 9.425, 18.773], [8.027, 3.202, 13.5], [8.582, 2.485, 22.515], [5.769, 5.984, 22.447], [0.522, 2.482, 22.458], [3.01, 4.232, 20.698], [5.612, 8.097, 16.836], [4.033, 8.789, 13.125], [2.567, 7.56, 12.635], [5.923, 4.048, 16.189], [1.404, 9.551, 18.908], [6.23, 1.845, 13.278], [1.604, 7.233, 14.871], [8.367, 0.036, 10.85], [6.261, 8.034, 15.109], [6.511, 9.052, 12.284], [9.474, 8.481, 9.892], [10.396, 1.978, 13.968], [2.484, 1.484, 14.52]]}, "run_times": ["melt and quench of 2 cells with the learned potential PET-MAD, 64 runs (157 atoms): 1,957 to 4,808 s each on 4 vCPUs (AMD EPYC, Intel Xeon).", "r²SCAN relaxation, 126 runs (157 atoms): 85 to 944 s each on 16 vCPUs (AMD EPYC, Intel Xeon).", "HSE06 single point, 4 runs (157 atoms): 383 to 562 s each on 16 vCPUs (AMD EPYC)."]}